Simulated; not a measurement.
{"material": "amorphous As₂₈In₁₉Te₅₃", "family": "selector and phase-change alloys", "design": {"base": "Te", "second": "In", "second_percent": 19, "third": "As", "third_percent": 28, "fourth": null, "fourth_percent": 0}, "nominal_atomic_percent": {"As": 28.0, "In": 19.0, "Te": 53.0}, "method": "One cell of this glass, which learned potentials quenched from the melt and DFT then relaxed. One cell's values scatter about the glass's. The melts were cooled under a load, which was chosen to bring six trial glasses near their measured densities. So fast a quench leaves more disorder than a real glass has, and the composition may really crystallise or unmix. VASP then calculated the cells in r²SCAN+rVV10 at one k-point, without spin. A cell counts as relaxed if no force is over 0.15 eV/Å. A learned potential proposes how the ions follow a strain or a field, and directions in which it slides are pinned. That can leave one cell's modulus a fifth too high. The moduli are Voigt's averages, an upper bound. Neighbours are counted within 0.4 Å of the sum of their covalent radii but not across four-membered rings, and their means are over the atoms. The mean bond length averages each kind of bond's median. The formation energy is from the elements' crystals and molecules, whose runs had their own cutoff and k-meshes, with no correction. The electrons' responses are plain r²SCAN's. The spectrum is of independent electrons on a finer mesh, with the empty bands raised by HSE06's shift. Tauc's line is fitted where α is 100,000 to 400,000 per cm. The index is at 1550 nm, from that spectrum alone. The index leaves out the defects' absorption, below the Tauc gap or under 0.25 eV in r²SCAN. A nearly gapless cell's index can be a fifth from the others'.", "check_against_measurements": {"summary": "Against measurements on chalcogenide films and glasses, this method's mean error, and its root-mean-square error in a change, were: density 3% low and 4% (32 cases, and 1 with no value); Young's modulus 14% low and 20% (32 cases); index 7% high and 11% (18 cases); dielectric constant κ 4% high and 24% (8 cases, and 2 with no value); Tauc gap 22% low and 29% (27 cases). Over amorphous materials of all sorts, they were 1% high and 2% for 50 bond lengths, and 1% high and 13% for 53 coordination numbers. Between like materials the Tauc gap did no better than predicting no change. There were too few cases to judge dielectric constant κ. No formation energy or thermal conductivity was compared.", "properties": {"density": {"bar": "met", "least_change_taken_as_resolved": "10%"}, "Young's modulus": {"bar": "missed, with an error in a change of 20%, against a bar of 13% and 44% for predicting no change", "least_change_taken_as_resolved": "22%"}, "refractive index": {"bar": "missed, with an error in a change of 11%, against a bar of 3.5% and 22% for predicting no change", "least_change_taken_as_resolved": "13%"}, "mean bond length": {"bar": "missed, with an error in a change of 2.7% among films, against a bar of 2% and 22% for predicting no change", "least_change_taken_as_resolved": "4%"}, "mean coordination number": {"bar": "missed, with an error in a change of 13% (15% among films), against a bar of 10% and 69% for predicting no change", "least_change_taken_as_resolved": "17%"}}, "failed": {"Tauc gap, between like materials": "an error in a change of 29%, against a bar of 9% and 24% for predicting no change"}}, "atoms_in_the_cell": {"As": 27, "In": 19, "Te": 52}, "density_g_per_cm3": 5.423, "mean_coordination": 2.959, "mean_bond_length_angstrom": 2.756, "formation_energy_ev_per_atom": -0.076, "static_dielectric_constant": 20.281, "refractive_index": 3.83, "tauc_gap_ev": 0.898, "electronic_dielectric_constant": 11.987, "hse06_gap_between_levels_at_gamma_ev": 0.909, "failures": ["It gave no elastic constants. They came out unstable, which this method's noise can cause."], "structure_from_the_learned_potential": {"cubic_cell_side_angstrom": 14.693, "positions_angstrom": {"As": [[6.801, 11.11, 14.219], [2.524, 4.696, 7.34], [10.741, 2.349, 6.132], [10.932, 13.185, 4.663], [9.89, 8.096, 7.287], [10.526, 0.854, 4.116], [4.592, 9.966, 14.149], [5.414, 0.779, 6.337], [4.804, 0.389, 2.8], [5.261, 12.52, 11.536], [10.382, 7.629, 1.554], [12.42, 8.593, 0.473], [4.057, 5.387, 9.156], [2.193, 10.62, 11.135], [7.693, 12.88, 3.158], [4.565, 10.191, 11.715], [11.784, 6.562, 7.063], [2.41, 0.194, 2.375], [5.717, 7.77, 14.49], [13.008, 9.514, 2.666], [9.397, 11.237, 10.11], [12.031, 8.572, 8.473], [1.963, 0.174, 4.809], [3.411, 2.02, 5.55], [8.315, 13.355, 10.842], [13.928, 12.009, 0.483], [11.862, 7.527, 3.584]], "In": [[14.292, 1.336, 4.674], [13.776, 3.775, 7.745], [5.187, 12.283, 8.768], [6.755, 4.349, 13.004], [0.247, 2.796, 0.606], [13.692, 9.609, 11.882], [9.841, 0.019, 9.116], [6.537, 8.302, 10.653], [12.089, 3.89, 3.057], [13.277, 9.74, 6.386], [2.082, 13.594, 7.423], [1.524, 4.132, 12.391], [7.897, 1.651, 0.897], [5.551, 8.543, 3.237], [12.985, 5.899, 13.38], [4.272, 1.109, 12.952], [1.943, 10.984, 4.008], [12.503, 13.788, 11.671], [5.819, 6.141, 6.291]], "Te": [[10.602, 9.391, 4.992], [2.416, 12.403, 1.627], [2.529, 2.874, 10.149], [2.669, 10.904, 8.519], [12.928, 0.256, 6.856], [3.299, 5.836, 5.088], [7.387, 10.4, 8.634], [5.767, 14.477, 0.422], [0.709, 10.122, 14.11], [11.312, 4.615, 8.731], [4.731, 7.862, 8.341], [4.858, 6.431, 12.385], [9.772, 13.551, 13.035], [8.55, 1.713, 7.361], [5.981, 3.97, 8.048], [11.804, 7.596, 11.563], [11.669, 10.853, 14.068], [9.243, 5.333, 12.166], [4.45, 0.389, 8.718], [9.742, 4.297, 4.519], [8.424, 6.356, 9.765], [13.561, 3.163, 12.819], [11.755, 1.444, 10.421], [10.774, 12.253, 7.981], [14.294, 4.129, 4.908], [0.444, 1.411, 8.583], [0.801, 8.651, 2.832], [13.534, 11.746, 10.07], [0.49, 5.352, 1.732], [10.135, 12.633, 2.211], [4.145, 9.847, 5.264], [4.466, 3.001, 3.352], [14.608, 12.108, 5.572], [7.507, 10.099, 1.894], [6.867, 4.21, 1.073], [1.038, 6.582, 13.867], [0.431, 7.726, 5.561], [2.898, 13.627, 11.912], [5.06, 12.853, 5.751], [6.342, 2.087, 11.43], [10.992, 5.192, 0.655], [7.978, 0.943, 3.684], [3.003, 3.006, 14.56], [9.898, 1.552, 13.633], [8.263, 9.489, 12.756], [7.627, 7.183, 4.539], [13.051, 1.325, 2.061], [3.984, 6.955, 1.591], [0.553, 6.18, 8.282], [1.4, 8.144, 10.881], [8.609, 12.442, 5.716], [14.36, 14.144, 13.72]]}}, "structure_relaxed_by_dft": {"cubic_cell_side_angstrom": 14.917, "positions_angstrom": {"As": [[6.548, 11.326, 14.286], [2.877, 4.59, 7.349], [10.925, 2.334, 6.323], [11.188, 13.456, 5.025], [10.592, 8.476, 7.525], [10.794, 0.864, 4.304], [4.432, 10.004, 14.31], [5.257, 0.861, 6.892], [5.002, 0.026, 2.783], [5.136, 12.64, 11.758], [10.617, 7.885, 1.819], [12.547, 8.861, 0.543], [4.25, 5.499, 9.252], [1.969, 10.734, 11.169], [8.04, 13.066, 3.443], [4.331, 10.3, 11.835], [12.184, 6.691, 7.053], [2.606, 0.176, 2.331], [5.729, 7.874, 14.645], [13.432, 9.766, 2.675], [9.291, 11.328, 10.635], [12.878, 8.572, 8.525], [2.054, 0.127, 4.729], [3.469, 1.962, 5.518], [8.242, 13.551, 11.131], [14.031, 12.322, 0.473], [12.279, 7.804, 3.725]], "In": [[14.583, 1.316, 4.763], [14.189, 4.082, 7.911], [5.128, 12.466, 9.026], [6.656, 4.249, 13.174], [0.072, 2.78, 0.481], [13.44, 9.792, 12.053], [9.846, 14.825, 9.354], [6.339, 8.481, 10.781], [12.495, 4.116, 3.162], [14.002, 9.671, 6.377], [2.388, 13.24, 6.877], [1.49, 4.442, 12.782], [7.902, 1.603, 0.945], [5.921, 8.812, 3.254], [12.976, 6.089, 13.668], [3.705, 1.451, 12.402], [2.155, 11.086, 3.71], [12.431, 14.256, 12.031], [6.187, 6.454, 6.372]], "Te": [[11.148, 9.684, 5.205], [2.251, 12.669, 1.375], [2.406, 3.204, 10.485], [2.712, 10.846, 8.547], [13.378, 0.149, 7.019], [3.873, 5.517, 5.108], [7.52, 10.568, 8.867], [5.779, 14.771, 0.295], [0.446, 10.486, 14.075], [11.666, 4.786, 8.778], [4.744, 7.96, 8.37], [4.828, 6.461, 12.569], [9.764, 13.815, 13.321], [8.667, 1.625, 7.483], [6.614, 4.418, 8.475], [11.558, 7.748, 11.948], [11.673, 11.12, 14.428], [9.178, 4.858, 11.982], [3.597, 0.193, 8.789], [10.113, 4.32, 4.706], [8.326, 6.306, 9.863], [13.662, 3.421, 12.918], [11.703, 1.516, 10.554], [11.146, 12.247, 8.54], [14.736, 4.107, 5.05], [0.234, 1.604, 8.683], [0.966, 8.783, 2.576], [13.386, 12.166, 10.261], [0.459, 5.288, 1.811], [10.497, 12.599, 2.606], [4.366, 10.178, 5.148], [4.843, 2.637, 3.386], [0.087, 12.139, 5.371], [7.632, 10.366, 1.591], [7.01, 4.238, 1.009], [0.823, 6.772, 14.296], [0.823, 7.697, 5.311], [2.779, 13.727, 12.194], [5.332, 13.208, 6.07], [6.359, 1.85, 11.738], [11.116, 5.453, 0.88], [8.234, 0.908, 3.769], [2.883, 2.844, 14.747], [9.988, 1.554, 13.996], [8.098, 9.655, 12.84], [8.012, 7.564, 4.694], [13.214, 1.419, 2.177], [4.227, 7.126, 1.757], [1.034, 6.346, 8.137], [0.952, 8.336, 11.126], [8.824, 12.636, 5.957], [14.468, 14.458, 13.893]]}}, "run_times": ["melt and quench on a learned NEP in LAMMPS, and an anneal on PET-MAD-S 1.6, 6 runs (98 to 102 atoms): 932 to 1,314 s each on 4 vCPUs (AMD EPYC).", "r²SCAN+rVV10 relaxation in VASP, 6 runs (98 to 102 atoms): 982 to 2,894 s each on 16 vCPUs (AMD EPYC, Intel Xeon).", "r²SCAN response to a field in VASP, 4 runs (98 to 102 atoms): 1,472 to 3,027 s each on 16 vCPUs (AMD EPYC, Intel Xeon).", "r²SCAN+rVV10 force constants in VASP, 4 runs (98 to 102 atoms): 721 to 1,055 s each on 16 vCPUs (AMD EPYC, Intel Xeon).", "r²SCAN+rVV10 elastic constants in VASP, with no result: 1,414 s on 16 vCPUs (AMD EPYC).", "HSE06 levels in VASP, 4 runs (98 to 102 atoms): 153 to 259 s each on 16 vCPUs (AMD EPYC, Intel Xeon).", "r²SCAN optical spectrum in VASP, 4 runs (98 to 102 atoms): 486 to 847 s each on 16 vCPUs (AMD EPYC).", "r²SCAN+rVV10 elastic constants in VASP, 5 runs (98 to 102 atoms): 887 to 1,939 s each on 16 vCPUs (AMD EPYC)."]}